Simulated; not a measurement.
{"material": "R-3m Ti₅Al₂C₃(0001) on Fm-3m Rh(111)", "family": "joints between two conductors", "design": {"substrate": "Rh", "film": "Ti5Al2C3", "fit": 1}, "method": "One abrupt interface between two stoichiometric slabs in vacuum, at 0 K, with the film strained to the substrate. Indices are on the axes of each space group's standard setting. Each crystal was relaxed beforehand in r²SCAN+rVV10 in VASP. The learned potential PET-MAD ranked its faces and endings, and with D3 chose the arrangement, and but for magnetic metals and some other magnets set the film's thinning and inner displacements and each slab's far face, which DFT holds as they are. r²SCAN+rVV10 in our DFT code (PAW, 480 eV, dipole correction) relaxed up to 6 Å on each side of the interface, and the same atoms of each slab alone, for up to three pairs of endings. The values are those of the pair with the highest work of separation less the cost of its two cuts, which is the potential's less what the bare slabs gain in DFT.", "check_against_measurements": {"summary": "The works were compared with published values for 30 pairs. The 6 pairs of solid elements, whose values rest on estimated surface energies, were 0.27 J/m² off (root mean square), but the 24 of a metal on a carbide, nitride or boride, mostly measured as liquid drops and then raised by 28% (the median by which the solid metals' calculated surface energies exceed their liquids' measured surface tensions), were 1.3 J/m² too high on average, and their differences hardly beat predicting none (1.15 against 1.26 J/m²). The work functions of 41 faces, nearly all of elements, were 0.31 eV off, and 0.11 eV too low on average. Works between other compounds, and the distance, are unchecked. About a fifth of the library was added after this comparison: most of its magnets, ordered alloys and semimetals, every crystal of over 24 atoms, and those with Pr, Nd or a noble gas.", "properties": {"work of separation": {"bar": "missed, with an error in a change of 1.18 J/m², against a bar of 0.45 and 1.44 for predicting no change", "least_change_taken_as_resolved": "1.45 J/m²"}, "contact potential": {"bar": "missed, with an error in a change of 0.41 eV, against a bar of 0.30 and 0.82 for predicting no change", "least_change_taken_as_resolved": "0.45 eV"}}}, "warnings": ["Nothing tests how far the two crystals would react in time, or whether this interface could be grown. Other faces, endings or oxygen contents can give very different values."], "substrate": {"formula": "Rh", "space_group": "Fm-3m", "lattice_lengths_A": [3.795, 3.795, 3.795], "face": "(111)", "cells_in_the_ending": 1, "outer_planes_before_relaxing": "Rh, Rh at 2.2 Å", "bare_work_function_eV": 5.22}, "film": {"formula": "Ti5Al2C3", "space_group": "R-3m", "lattice_lengths_A": [3.061, 3.061, 48.44], "face": "(0001)", "cells_in_the_ending": 1, "outer_planes_before_relaxing": "Ti, C at 1.1 Å, Ti at 2.4 Å", "on_the_relaxed_bare_face": "each element's outermost atom lies at a depth of 0.0 Å for Ti, 1.0 Å for C and 6.9 Å for Al", "note": "The lattice lengths are the unstrained crystal's, and the bare levels the strained film's.", "bare_work_function_eV": 4.77}, "fit": "3 cells of Ti₅Al₂C₃(0001) on 4 of Rh(111), with [1-100] along [10-1], in 24.9 Å² and 54 atoms; the film is strained by +1.2% and +1.2% in the plane and −0.6% along its normal", "values": {"work_of_separation_J_per_m2": 5.84, "shortest_distance_across_A": 2.39, "contact_potential_eV": -0.45}, "standard_errors": {}, "definitions": {"work_of_separation_J_per_m2": "The energy to part the interface into two relaxed slabs, with the film still strained.", "shortest_distance_across_A": "The shortest distance between an atom of the substrate and one of the film.", "contact_potential_eV": "The film's work function less the substrate's, on the bare faces that join."}, "search": ["the learned potential PET-MAD, with D3's dispersion, relaxed 30 placings of 3 pairs of endings, and has a work of separation of 6.18 J/m² for this one", "Ti₅Al₂C₃ ends, before relaxing and in one cell of its face, in Ti, C at 1.1 Å, Ti at 2.4 Å"], "other_endings": ["in the same DFT with Ti₅Al₂C₃ ending in Al, Ti at 2.3 Å, which ranks 1.09 J/m² behind: contact potential −0.90 eV and work of separation 4.75 J/m², with a bare work function of 4.33 eV for Ti₅Al₂C₃ and Al–Rh nearest across (its joined cell's furthest atom, of Al, moved 0.72 Å)", "in the same DFT with Ti₅Al₂C₃ ending in Al, Ti at 2.3 Å, which ranks 1.09 J/m² behind: contact potential −0.84 eV and work of separation 4.78 J/m², with a bare work function of 4.39 eV for Ti₅Al₂C₃ and Al–Rh nearest across (its joined cell's furthest atom, of Al, moved 0.69 Å)"], "bonding": "shortest distance across 2.39 Å (Ti–Rh, the film's atom first); contacts within 1.17 times their covalent radii and 0.7 Å of both atoms' shortest: Ti–Rh 32.1 per nm² at 2.39–2.99 Å", "structure": {"cell_A": [[5.366, 0.0, 0.0], [-2.683, 4.647, 0.0], [0.0, 0.0, 40.32]], "symbols": "Rh Rh Rh Rh Rh Rh Rh Rh Rh Rh Rh Rh Rh Rh Rh Rh Rh Rh Rh Rh Rh Rh Rh Rh Al Ti C Ti Al Ti C Ti C Ti Al Ti C Ti Al Ti C Ti C Ti Al Ti C Ti Al Ti C Ti C Ti", "substrate_atoms": 24, "positions_from_the_learned_potential_A": [[1.34, 0.77, 6.76], [0.0, 1.55, 8.89], [0.01, 0.0, 11.06], [1.35, 0.78, 13.25], [0.01, 1.57, 15.41], [5.31, 0.04, 17.57], [0.0, 3.1, 6.76], [-1.34, 3.87, 8.89], [-1.34, 2.33, 11.06], [0.0, 3.11, 13.25], [-1.35, 3.89, 15.41], [-1.31, 2.37, 17.73], [4.03, 0.77, 6.76], [2.68, 1.55, 8.89], [2.69, 0.0, 11.06], [4.04, 0.78, 13.25], [2.72, 1.54, 15.41], [0.0, 4.62, 17.68], [2.69, 3.1, 6.76], [1.34, 3.87, 8.89], [1.35, 2.33, 11.06], [2.69, 3.1, 13.25], [1.34, 3.87, 15.41], [1.39, 2.29, 17.62], [-0.34, 1.19, 33.56], [1.44, 1.19, 31.35], [-2.14, 4.29, 30.2], [-0.35, 1.19, 29.06], [1.44, 1.19, 26.83], [-0.35, 1.19, 24.55], [-2.14, 4.29, 23.49], [1.43, 1.2, 22.2], [-0.34, 1.18, 20.91], [-2.1, 4.26, 19.84], [2.34, 2.74, 33.56], [-1.24, 2.74, 31.35], [3.23, 1.19, 30.2], [2.33, 2.74, 29.06], [-1.24, 2.74, 26.83], [2.33, 2.74, 24.55], [3.23, 1.19, 23.49], [-1.25, 2.74, 22.21], [2.32, 2.75, 20.92], [3.23, 1.22, 19.83], [-0.34, 4.29, 33.56], [1.44, 4.29, 31.35], [0.55, 2.74, 30.2], [-0.35, 4.29, 29.06], [1.44, 4.29, 26.83], [-0.35, 4.29, 24.55], [0.54, 2.74, 23.49], [1.44, 4.29, 22.19], [-0.35, 4.3, 20.95], [0.5, 2.75, 19.83]], "relaxed_positions_A": [[1.34, 0.77, 6.76], [0.0, 1.55, 8.89], [0.01, 0.0, 11.06], [1.33, 0.78, 13.24], [-0.0, 1.56, 15.42], [5.28, 0.04, 17.6], [0.0, 3.1, 6.76], [-1.34, 3.87, 8.89], [-1.34, 2.33, 11.06], [-0.01, 3.11, 13.25], [-1.37, 3.89, 15.42], [-1.34, 2.36, 17.7], [4.03, 0.77, 6.76], [2.68, 1.55, 8.89], [2.69, 0.0, 11.06], [4.02, 0.78, 13.25], [2.7, 1.54, 15.41], [-0.03, 4.62, 17.66], [2.69, 3.1, 6.76], [1.34, 3.87, 8.89], [1.35, 2.33, 11.06], [2.67, 3.1, 13.25], [1.32, 3.86, 15.42], [1.36, 2.29, 17.62], [-0.28, 1.18, 33.59], [1.5, 1.18, 31.38], [-2.08, 4.28, 30.23], [-0.29, 1.18, 29.09], [1.5, 1.18, 26.85], [-0.29, 1.18, 24.58], [-2.08, 4.28, 23.51], [1.5, 1.19, 22.21], [-0.28, 1.17, 20.93], [-2.04, 4.25, 19.84], [2.4, 2.73, 33.59], [-1.18, 2.73, 31.38], [3.29, 1.18, 30.23], [2.39, 2.73, 29.09], [-1.18, 2.73, 26.85], [2.39, 2.73, 24.58], [3.29, 1.19, 23.51], [-1.19, 2.73, 22.23], [2.38, 2.74, 20.94], [3.3, 1.21, 19.83], [-0.28, 4.28, 33.59], [1.5, 4.28, 31.38], [0.6, 2.73, 30.23], [-0.29, 4.28, 29.09], [1.5, 4.28, 26.85], [-0.29, 4.28, 24.58], [0.6, 2.74, 23.51], [1.5, 4.28, 22.21], [-0.28, 4.29, 20.96], [0.57, 2.75, 19.84]], "largest_force_eV_per_A": 0.038}, "run_times": ["structure search with the learned potential PET-MAD and D3 (54 atoms): 109 s on 16 vCPUs (AMD EPYC).", "r²SCAN+rVV10 relaxation of a slab in our DFT code, 7 runs (24 to 54 atoms): 19 to 153 s each on 16 vCPUs (AMD EPYC, Intel Xeon).", "r²SCAN+rVV10 single point of a slab in our DFT code, 7 runs (24 to 54 atoms): 14 to 162 s each on 16 vCPUs (AMD EPYC, Intel Xeon)."]}